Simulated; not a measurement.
{"fragment": "CH3CH2CH2N(CH3)CH3", "formula": "C5H13N", "face": "NiSi(111)", "about": "Part of a network of reactions for the thermal atomic layer deposition of NiSi on itself. The slab was cut from the crystal at rev-vdW-DF2's lattice (a = 5.156, b = 3.364, c = 5.600 Å), and is 8.2 Å thick, with its lowest 57% of atoms held and Ni and Si outermost. In rev-vdW-DF2 it had the lowest surface energy, by only 1 to 3%, of 39 endings of 9 low-index faces that aren't polar, each in its smallest cell, at chemical potentials midway between those of the film's equilibria with its two neighbouring solids. In rev-vdW-DF2's tests of this slab with Cl, CO and an adatom, a finer k-mesh than the energies' moved an energy of adsorption by up to 0.01 eV (0.8%), a wider cell (where the site was the same) by 0.009 eV (0.7%), and more held layers by 0.03 eV (2.3%), where the percentages are of those energies' mean size.", "method": "Plane-wave PAW DFT. rev-vdW-DF2 made the structures and vibrations, from starts that learned potentials proposed, and r²SCAN+rVV10, optB88-vdW and RPBE are single points on those structures. optB88-vdW is close kin to rev-vdW-DF2, so their agreement shows little, and RPBE has no dispersion, so it binds large fragments too weakly. A star marks what is adsorbed. Each fragment is alone in its cell on a clean face, where a film that grows is crowded and rough. Energies are electronic, with no zero-point energy unless they say so. The slab is Ni42Si48, with its lowest 51 atoms held, in a cell of 1.16 nm² by 25 Å, with a dipole correction. Its k-mesh is 2×2 shifted for structures and 3×3 shifted for energies, which are extrapolated from a Gaussian smearing of 0.2 eV. Each energy had a search for lower electronic states. rev-vdW-DF2's also tested for a magnet, and the other methods have spin only where it found one. Free molecules and solids were relaxed in rev-vdW-DF2 too, in cells and meshes of their own, and each method has one cutoff for them and the slab. Atoms count as bonded within 1.22 times the sum of their covalent radii plus 0.1 Å, and hollows of different stacking aren't told apart. Wavenumbers are with the slab held still, so by the reduced mass the stretch of a bond to one of its atoms is too low, by up to about half where that atom is much the lighter.", "search": "The learned potential PET-MAD relaxed 112 starts, which were made by docking it at random sites. It then tried 96 changes to the lowest. Another learned potential relaxed 144 more starts. DFT relaxed 5 of the proposed structures.", "known_errors": ["Against 9 binding energies of H, O and small molecules on Ru, Rh and Ir, derived from measurements, the mean absolute error was 0.33 eV (29% of the mean size) in rev-vdW-DF2, 0.49 (43%) in r²SCAN+rVV10, 0.33 (29%) in optB88-vdW and 0.29 (25%) in RPBE. In rev-vdW-DF2, all of them were too strong. RPBE's error is mostly that of NH₃ and two alkanes, which it binds too weakly or not at all. In rev-vdW-DF2, 7 differences between them of over 0.2 eV (0.61 on average) were 25% off, and 100% had the right sign. So rev-vdW-DF2 missed our pass mark (0.2 eV and 25%, with differences under 50% off and 85% right in sign). Trends between faces are barely tested. No measured case had a halogen, a precursor or a large ligand, or was on Mo or a compound.", "A random 75 early fragments were searched again, about three times as hard and from another seed. In rev-vdW-DF2 that found a state over 0.1 eV lower (3% of a mean formation energy) in 6 of them, by at most 0.8 eV. The larger ones among them had had about 50 to 65 starts on PET-MAD, where later ones have 112."], "adsorption_energy_eV": {"reaction": "CH3CH2CH2N(CH3)CH3(g) → CH3CH2CH2N(CH3)CH3*", "rev-vdW-DF2": -1.45, "r²SCAN+rVV10": -1.65, "optB88-vdW": -1.52, "RPBE": -0.21, "range": "1.44 eV, 119% of their mean size (0.20 eV without RPBE)", "signs": "agree"}, "formation_energy_eV": {"reaction": "5 CH4(g) + NH3(g) → CH3CH2CH2N(CH3)CH3* + 5 H2(g)", "rev-vdW-DF2": 2.39, "r²SCAN+rVV10": 2.69, "optB88-vdW": 2.31, "RPBE": 4.54, "range": "2.23 eV, 75% of their mean size (0.38 eV without RPBE)", "signs": "agree"}, "desorption": {"about": "Whole, by detailed balance with an ideal gas, assuming that every collision sticks with no barrier, on 15 sites a nm². It may react sooner. The adsorbate's atoms vibrate harmonically on a rigid slab, with imaginary modes and those under 50 cm⁻¹ raised to that, which understates the entropy of what is loosely bound.", "°C": [200, 300, 400], "rev-vdW-DF2_zero_point_change_on_adsorbing_eV": 0.07, "free_energy_of_adsorption_at_10_Pa_eV": {"rev-vdW-DF2": [-0.01, 0.27, 0.55], "r²SCAN+rVV10": [-0.21, 0.07, 0.35], "optB88-vdW": [-0.07, 0.21, 0.49]}, "log10_rate_constant_per_s": {"rev-vdW-DF2": [3.8, 6.3, 8.0], "r²SCAN+rVV10": [1.7, 4.5, 6.5], "optB88-vdW": [3.2, 5.7, 7.5], "range": [2.1, 1.8, 1.5]}, "unbound_at_this_structure_or_too_weakly_bound_for_a_rate_in": ["RPBE"]}, "in_rev-vdW-DF2": {"bonded": "N to 1 Si", "bonds_to_the_slab_Å": {"N11–Si(s)": [2.08]}, "own_bonds_Å": {"C1–C5": 1.53, "C5–C8": 1.52, "C8–N11": 1.51, "N11–C12": 1.49, "N11–C16": 1.49}, "bader_charge_e": -0.03, "bader_charges_e": {"C1": 0.03, "C5": 0.05, "C8": 0.25, "N11": -1.1, "C12": 0.27, "C16": 0.26}, "work_function_eV": {"clean": 4.92, "with_it": 3.63}, "largest_move_of_a_slab_atom_Å": 0.1, "wavenumbers_cm-1": "46 67 85 95 134 168 196 224 239 257 290 322 346 414 479 488 722 793 861 898 946 989 1029 1070 1082 1099 1159 1178 1206 1250 1293 1306 1359 1372 1386 1407 1418 1421 1427 1434 1442 1445 1449 1452 2899 2920 2924 2928 2937 2943 2967 2998 3005 3011 3016 3027 3040", "poses_and_their_eV_above_it_on_the_structures_mesh": [["N to 1 Si", 0.0], ["N to 1 Si", 0.02]], "structure_Å": "C1 0.00 0.00 3.45; H2 0.83 -0.71 3.58; H3 -0.19 0.49 4.42; H4 0.34 0.77 2.74; C5 -1.25 -0.71 2.93; H6 -1.01 -1.21 1.97; H7 -1.54 -1.51 3.63; C8 -2.38 0.29 2.75; H9 -2.68 0.68 3.74; H10 -2.04 1.14 2.14; N11 -3.64 -0.23 2.09; C12 -4.06 -1.51 2.70; H13 -3.36 -2.31 2.43; H14 -4.11 -1.40 3.79; H15 -5.05 -1.78 2.31; C16 -4.71 0.78 2.34; H17 -5.63 0.48 1.83; H18 -4.39 1.76 1.97; H19 -4.89 0.84 3.43; Si(s) -3.35 -0.41 0.04"}, "run_times": ["a search for a fragment's poses with the learned potential PET-MAD (109 atoms): 748 s on 16 vCPUs (AMD EPYC).", "relaxations with a learned potential, and not DFT (109 atoms): 25 s on one shared H100.", "rev-vdW-DF2 relaxation of a slab, 6 runs (90 to 109 atoms): 40 to 655 s each on 16 vCPUs (AMD EPYC, Intel Xeon).", "rev-vdW-DF2 single point on a slab, with a search for lower electronic states, 3 runs (90 to 109 atoms): 27 to 431 s each on 16 vCPUs (AMD EPYC).", "r²SCAN+rVV10 single point on a slab, with a search for lower electronic states, 2 runs (90 to 109 atoms): 126 to 164 s each on 16 vCPUs (AMD EPYC).", "optB88-vdW single point on a slab, with a search for lower electronic states, 2 runs (90 to 109 atoms): 44 to 152 s each on 16 vCPUs (AMD EPYC, Intel Xeon).", "RPBE single point on a slab, with a search for lower electronic states, 2 runs (90 to 109 atoms): 29 to 38 s each on 16 vCPUs (AMD EPYC).", "rev-vdW-DF2 force constants of an adsorbate by finite differences in the DFT code, 4 runs (109 atoms): 435 to 1,279 s each on 16 vCPUs (AMD EPYC, Intel Xeon)."]}